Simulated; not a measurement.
{"formula": "LaRhAl4Ge2", "space_group": "P4/mmm", "property": "optical response and colour of a metal", "method": {"name": "r²SCAN", "program": "dft", "known_error": "In our tests on 21 metals, its reflectance near 633 nm missed the measured one by 4 percentage points in the median, but by 19 to 28 in copper, TiN and AuAl₂, and in an earlier test by 38 in VN."}, "notes": ["The spectrum is that of independent particles, without local fields or spin–orbit coupling. The free electrons' damping isn't calculated, but taken as 0.1 eV. The transitions between bands are smeared by 0.1 eV, and their lifetimes, which would smooth peaks and dips, are left out.", "A reflectance is a flat surface's at normal incidence, and the colour is that of its mirror reflection in daylight. They and ε are means over polarisations. The film is free-standing and has that mean ε, and the sunlight is AM1.5G. The sphere is far smaller than the wavelength, and a value for a range is a mean over photon energy.", "r²SCAN misplaces the f levels of La, so the transitions from or to them are unreliable.", "The lowest plasmon is taken as the first energy at which ε₁ rises through zero with an ε₂ under 2, or under 5 if that zero is sharp. The strongest peak of energy loss can lie far higher. Over 8 eV ε₁ often grazes zero, so the plasmon can be many eV wide, and another zero could have counted. Its energy hasn't been tested against measurement."], "values": {"unscreened_plasma_energy_of_free_electrons_eV": 3.32, "least_unscreened_plasma_energy_over_polarisations_eV": 2.61, "polarisation_of_plasmon_and_onset": "across c", "lowest_plasmon_eV": 15.63, "interband_onset_eV": null, "reflectance_percent": {"450 nm": 52, "550 nm": 53, "633 nm": 56, "650 nm": 57}, "permittivity_at_633_nm": {"ε1": 1.1, "ε2": 25}, "interband_ε2": {"0.5 eV": 40, "0.75 eV": 25, "1 eV": 24, "1.25 eV": 27, "1.5 eV": 29, "2 eV": 24, "3 eV": 17, "5 eV": 10}, "colour_CIELAB": {"L*": 78, "a*": 2, "b*": 2, "C*": 3}, "sunlight_absorbed_by_an_opaque_piece_percent": 44, "daylight_through_a_10_nm_film_percent": 21, "width_of_hyperbolic_range_eV": 0.0, "absorption_of_a_small_sphere_in_water_um2_per_um3": {"400 to 700 nm": 13, "700 to 1350 nm": 4.4}, "mean_interband_ε2_from_800_to_2500_nm": 28}, "structure": {"cell": {"a": 4.279, "c": 8.174}, "sites": [["La", "1a", 0, 0, 0], ["Rh", "1b", 0, 0, 0.5], ["Al", "4i", 0, 0.5, 0.3382], ["Ge", "2h", 0.5, 0.5, 0.1488]], "relaxed_in": "r²SCAN", "starting_structure": "a guess, made by putting other elements into another crystal's structure, and relaxing or resizing it with learned potentials"}, "ground_state": {"method": "r²SCAN", "program": "dft", "energy_above_hull_meV_per_atom": 0, "magnetic_order": "none"}, "notes_on_the_results": {"notes": ["The free electrons' plasma energy is 3.32 eV (3.6 across c and 2.6 along c). The plasmon is given for light polarised across c, where the crystal conducts best. That polarisation's ε₁ first rises through zero at 0.96 eV, but with an ε₂ of 22 that is too damped to count as a plasmon. The lowest zero that is sharp, or has little loss, is the plasmon at 15.63 eV.", "For light polarised across c, the ε₂ of the transitions between bands is already over 1 at 0.3 eV, the lowest energy that is looked at, so no onset is given. A clear window, in which it stays under 1 just above the plasmon, is looked for only where the plasmon lies under 5 eV.", "At 633 nm, depending on the polarisation, it reflects 54% across c and 61% along c, a contrast of 7 points.", "The absorption of a small sphere of it in water has no strong, clear peak between 0.5 and 5 eV, but rises to 52 μm² per μm³ by 5 eV. The sphere's plasmon needs ε₁ near −3.5 and a small ε₂.", "From 1.96 eV to 2.57 eV, ε₁ is negative for one polarisation and positive for another, and that is the widest of several such stretches. But to count as hyperbolic it has to be larger in size than ε₂ in both, and no such range is 0.05 eV wide. Within that stretch it comes nearest at 2.16 eV, where ε is 2.2 + 20i across c and −2.6 + 26i along c."]}, "run_times": {"this_property": ["r²SCAN single point with independent-particle optics (8 atoms, 384 k-points, 61 empty bands, k·p interpolation between the k-points): 7.0 min on 4 vCPUs (AMD EPYC)."]}}